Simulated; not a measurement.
{"formula": "CaAu3Al7", "space_group": "R-3c", "property": "optical response and colour of a metal", "method": {"name": "r²SCAN", "program": "dft", "known_error": "In our tests on 21 metals, its reflectance near 633 nm missed the measured one by 4 percentage points in the median, but by 19 to 28 in copper, TiN and AuAl₂, and in an earlier test by 38 in VN."}, "notes": ["The spectrum is that of independent particles, without local fields or spin–orbit coupling. The free electrons' damping isn't calculated, but taken as 0.1 eV. The transitions between bands are smeared by 0.1 eV, and their lifetimes, which would smooth peaks and dips, are left out.", "A reflectance is a flat surface's at normal incidence, and the colour is that of its mirror reflection in daylight. They and ε are means over polarisations. The film is free-standing and has that mean ε, and the sunlight is AM1.5G. The sphere is far smaller than the wavelength, and a value for a range is a mean over photon energy.", "r²SCAN puts the filled d bands of Au too high, so any transitions from them begin too low, in a true metal by some tenths of an eV.", "The lowest plasmon is taken as the first energy at which ε₁ rises through zero with an ε₂ under 2, or under 5 if that zero is sharp. The strongest peak of energy loss can lie far higher. Over 8 eV ε₁ often grazes zero, so the plasmon can be many eV wide, and another zero could have counted. Its energy hasn't been tested against measurement."], "structure": {"cell": {"a": 8.05, "c": 21.234}, "sites": [["Ca", "6b", 0, 0, 0], ["Au", "18e", 0.3254, 0, 0.25], ["Al", "6a", 0, 0, 0.25], ["Al", "36f", 0.0099, 0.2049, 0.1377]], "relaxed_in": "r²SCAN", "starting_structure": "a calculated one from the Materials Cloud three-dimensional crystals database, as copied in the data set Massive Atomic Diversity"}, "values": {"unscreened_plasma_energy_of_free_electrons_eV": 3.85, "least_unscreened_plasma_energy_over_polarisations_eV": 3.17, "polarisation_of_plasmon_and_onset": "across c", "lowest_plasmon_eV": 15.23, "interband_onset_eV": null, "reflectance_percent": {"450 nm": 60, "550 nm": 56, "633 nm": 58, "650 nm": 57}, "permittivity_at_633_nm": {"ε1": 4.2, "ε2": 29}, "interband_ε2": {"0.5 eV": 74, "0.75 eV": 40, "1 eV": 24, "1.25 eV": 21, "1.5 eV": 22, "2 eV": 29, "3 eV": 19, "5 eV": 5.5}, "colour_CIELAB": {"L*": 80, "a*": 2, "b*": -2, "C*": 3}, "sunlight_absorbed_by_an_opaque_piece_percent": 40, "daylight_through_a_10_nm_film_percent": 17, "width_of_hyperbolic_range_eV": 0.0, "absorption_of_a_small_sphere_in_water_um2_per_um3": {"400 to 700 nm": 11, "700 to 1350 nm": 4.9}, "mean_interband_ε2_from_800_to_2500_nm": 32}, "ground_state": {"method": "r²SCAN", "program": "dft", "energy_above_hull_meV_per_atom": 13, "magnetic_order": "none"}, "notes_on_the_results": {"notes": ["The free electrons' plasma energy is 3.85 eV (4.1 across c and 3.2 along c). The plasmon is given for light polarised across c, where the crystal conducts best. That polarisation's ε₁ first rises through zero at 1.33 eV, but with an ε₂ of 23 that is too damped to count as a plasmon. The lowest zero that is sharp, or has little loss, is the plasmon at 15.23 eV.", "Up to 8 eV, the mean ε₂ of the transitions between bands has a local peak of 29 at 1.9 eV. For light polarised across c, the ε₂ of the transitions between bands is already over 1 at 0.3 eV, the lowest energy that is looked at, so no onset is given. A clear window, in which it stays under 1 just above the plasmon, is looked for only where the plasmon lies under 5 eV.", "The absorption of a small sphere of it in water has no strong, clear peak between 0.5 and 5 eV, but rises to 84 μm² per μm³ by 5 eV. The sphere's plasmon needs ε₁ near −3.5 and a small ε₂.", "From 0.75 eV to 1.32 eV, ε₁ is negative for one polarisation and positive for another, and that is the widest of several such stretches. But to count as hyperbolic it has to be larger in size than ε₂ in both, and no such range is 0.05 eV wide. Within that stretch it comes nearest at 1.07 eV, where ε is −16 + 24i across c and 13 + 20i along c."]}, "run_times": {"this_property": ["r²SCAN single point with independent-particle optics (22 atoms, 196 k-points, 126 empty bands): 6.4 min on 16 vCPUs (AMD EPYC)."]}}